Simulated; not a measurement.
{"formula": "NiIrVS4", "space_group": "Imma", "property": "relaxed structure and formation energy", "method": {"name": "r²SCAN", "program": "dft", "known_error": "On magnetic metals in our tests, it missed measured formation enthalpies by 0.08 eV per atom and volumes by 2% on average. Its competing phases and elements may have used any of our builds. Put on one zero, their energies agreed within 0.13 meV per atom in nine of ten, but about one magnetic run in fifty ended in another state."}, "notes": ["A learned potential took the relaxation's first steps, and DFT finished it. No distortion of lower symmetry was looked for, except any that an order of spins or orbitals brings, so the crystal may be unstable against one.", "The values with spin–orbit coupling rest on a further run, with no atom moved and the spins started along c. All the others leave it out.", "The hull is built from a list of measured and predicted phases of these elements, in the same method. Most of those were relaxed by a learned potential and then loosely by DFT, which in a few left the potential's cell as it was.", "In our tests the cohesive energies of 22 transition metals missed by 0.4 eV per atom on average, and a compound carries its elements' errors in proportion.", "The states at the Fermi level are averaged over about 0.1 eV.", "A label such as S1 counts that element's sites, in the structure's order.", "Our list of phases has no other structure of this formula, so none was compared.", "Without a U, r²SCAN can turn an insulating sulfide or selenide with moments into a metal, as r²SCAN did GaV₄S₈ in our tests, though most such metals had no gap in HSE06 either.", "r²SCAN can give a metal moments that are too large, or that the real one lacks, and can choose the wrong order."], "values": {"formation_energy_eV_per_atom": -0.738, "energy_above_hull_meV_per_atom": 30, "cohesive_energy_eV_per_atom": 4.78, "band_gap_eV": 0.0, "states_at_fermi_level_per_eV_per_atom": 0.53, "unenhanced_sommerfeld_coefficient_mJ_per_K2_per_mol_of_atoms": 1.26, "density_g_per_cm3": 6.13, "volume_Å3_per_atom": 16.63, "magnetic_order": "ferrimagnetic", "kind_of_order_is_decided_in_this_method": true, "net_moment_μB_per_formula_unit": 0.34, "formation_energy_with_spin_orbit_eV_per_atom": -0.739, "band_gap_with_spin_orbit_eV": 0.0, "states_at_fermi_level_with_spin_orbit_per_eV_per_atom": 0.51, "dimensions_of_bonding": 3, "is_polar": false, "nearest_neighbours_Å": {"Ni–S": 2.21, "Ir–S": 2.38, "V–S": 2.39}, "neighbours": {"Ni": "4 S at 2.21 Å [NiS₄ tetrahedron, angles 107 to 118°]", "Ir": "6 S (2 at 2.38 and 4 at 2.39 Å) [IrS₆ octahedron, angles 82 to 98°]", "V": "6 S (4 at 2.39 and 2 at 2.42 Å) [VS₆ octahedron]", "S1": "1 Ni at 2.21 Å, 1 Ir at 2.38 Å and 2 V at 2.39 Å", "S2": "1 Ni at 2.21 Å, 2 Ir at 2.39 Å and 1 V at 2.42 Å"}, "shortest_distances_of_other_pairs_Å": {"V–V": 3.35, "Ir–V": 3.45, "Ir–Ir": 3.6, "Ni–Ir": 3.95}, "lowest_mixture_of_other_formulas": [{"formula": "V3S4", "space_group": "C2/m", "share_of_atoms": 0.333, "formation_energy_eV_per_atom": -1.304, "structure_is_from": "the Materials Project"}, {"formula": "NiS", "space_group": "P6_3/mmc", "share_of_atoms": 0.286, "formation_energy_eV_per_atom": -0.486}, {"formula": "Ir2S3", "space_group": "Pbcn", "share_of_atoms": 0.238, "formation_energy_eV_per_atom": -0.505, "structure_is_from": "the Materials Project"}, {"formula": "IrS2", "space_group": "Pnma", "share_of_atoms": 0.143, "formation_energy_eV_per_atom": -0.52, "structure_is_from": "the Materials Project"}], "energy_above_that_mixture_meV_per_atom": 30}, "structure": {"cell": {"a": 6.699, "b": 7.196, "c": 9.661}, "sites": [["Ni", "4e", 0, 0.25, 0.6355], ["Ir", "4a", 0, 0, 0], ["V", "4c", 0.25, 0.25, 0.25], ["S", "8h", 0, 0.0129, 0.2466], ["S", "8i", 0.2343, 0.25, 0.0002]], "relaxed_in": "r²SCAN", "before_relaxation": {"source": "a calculated one from the Alexandria database", "space_group": "Imma", "cell": {"a": 6.643, "b": 7.165, "c": 9.668}, "sites": [["Ni", "4e", 0, 0.25, 0.6328], ["Ir", "4a", 0, 0, 0], ["V", "4c", 0.25, 0.25, 0.25], ["S", "8h", 0, 0.009, 0.2484], ["S", "8i", 0.2382, 0.25, 0.0017]]}}, "notes_on_the_results": {"notes": ["Through its 4 S, Ni shares corners with 6 Ir and 6 V. Through its 6 S, Ir shares edges with 2 Ir and 4 V, and corners with 6 Ni. Through its 6 S, V shares edges with 4 Ir and 2 V, and corners with 6 Ni.", "The formation energy is relative to ferromagnetic fcc Ni, fcc Ir, bcc V and orthorhombic S₈."]}, "run_times": {"relaxation_and_ground_state": ["The learned potential PET-OMat, first guess at the structure, which DFT may not use (14 atoms): 11 s on 4 vCPUs (AMD EPYC).", "r²SCAN single point (14 atoms, 48 k-points, spin-polarised): 3.4 min on 4 vCPUs (AMD EPYC).", "r²SCAN relaxation (14 atoms, 192 k-points, spin-polarised, 8 steps): 26 s on 16 vCPUs (AMD EPYC).", "r²SCAN single point (14 atoms, 192 k-points, light settings): 12 s on 4 vCPUs (AMD EPYC).", "r²SCAN single point, 17 runs (spin-polarised): from 8 s (14 atoms, 192 k-points, light settings) to 49 s (28 atoms, 96 k-points, light settings) on 16 vCPUs (AMD EPYC), summing to 6.3 min.", "r²SCAN single point with band energies (14 atoms, 384 k-points, bands at 176 k-points, spin-polarised): 28 s on 16 vCPUs (AMD EPYC).", "r²SCAN single point with density of states (14 atoms, 75 k-points, 600-point k-mesh for the density of states, spin-polarised): 17 s on 16 vCPUs (AMD EPYC).", "r²SCAN+SOC single point with density of states (14 atoms, 75 k-points, 600-point k-mesh for the density of states): 44 s on 16 vCPUs (AMD EPYC).", "Together these used 2.5 vCPU-hours."]}}